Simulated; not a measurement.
{"reaction": "Zr(OMe)4 + H2S → Zr(OMe)3(SH) + MeOH", "what": "Exchange of OMe in tetramethoxozirconium with H2S, in the gas", "ligands": {"OMe": "methoxo", "SH": "sulfanyl"}, "about": "Each species is calculated as one uncharged molecule in vacuum, in its lowest form found, whatever its form in a real solid, liquid or vapour. Molecules are chosen to fill series, and some have never been made.", "series": ["Exchange of OMe in M(OMe)4 with H2S, in the gas", "Exchange of X in ZrX4 with H2S, in the gas", "Exchange of OMe in Zr(OMe)4 with a co-reactant, in the gas"], "method": {"program": "The DFT code, in Gaussian basis sets, with all electrons and scalar relativity (X2C).", "structures": "Shapes, conformers and spins were searched with the learned potential OrbMol-v2. The lowest few of each spin were then relaxed in PBE0-D3(BJ), which also gave the harmonic vibrations. That used x2c-TZVPPall on C and H, and the energies' basis on other atoms.", "energies": "Single points on those structures, each with a search for lower electronic states, in x2c-TZVPPall (quadruple zeta from K on) with added diffuse functions, and with no counterpoise correction. Open shells are unrestricted, and so is a singlet where that lowers it. Each species has the spin that is lowest in ωB97M-V, which is the main method. ωB97M(2) is a double hybrid.", "CCSD(T)": "On restricted Hartree–Fock orbitals, in x2c-TZVPPall, plus MP2's change on going to x2c-QZVPPall with added diffuse functions. Hf to Hg instead have cc-pwCVTZ-PP and cc-pwCVQZ-PP, with core potentials. The valence is correlated, with any shells just under it, and the rest is frozen. It isn't extrapolated to a complete basis.", "thermal_terms": "An ideal gas at 1 bar, of rigid rotors with PBE0-D3(BJ)'s unscaled harmonic vibrations. The entropy of modes under about 100 cm⁻¹ is damped by Grimme's formula. Only one conformer counts, so entropies and free energies of floppy molecules are rough. All the methods share these terms, and the spin–orbit shift.", "charges_and_bond_orders": "Intrinsic charges and spin populations come from the DFT code's own form of intrinsic atomic orbitals, and bond orders are Wiberg–Mayer indices in similar orbitals.", "spin_orbit_coupling": "Its shift is that of self-consistent two-component PBE0, in a triple-zeta basis with spin–orbit core potentials on heavy atoms. A light degenerate radical has its first-order lowering instead, and a free F, Cl or Br atom has its hydride's shift plus that lowering (an atom's from the DFT code's built-in PBE atom)."}, "check_against_measurements": "This reaction counts as unchecked, as the check had too few cases like it. On 30 measured exchange enthalpies (nearly all the mean, per ligand, of replacing all of a centre's halides, methyls or hydrides with HF or water), ωB97M-V is off by a mean of 5 kJ/mol (11%), and passes the marks that were set beforehand.", "check_of_the_search": "Of 139 random reactions that were searched again, with 2.5 times the effort and other random starts, 0 of 263 species and 2 of 32 saddles came out over 4 kJ/mol lower. The largest fall in a barrier was 41 kJ/mol (13%). The reaction enthalpies moved by a mean of 0.1 kJ/mol (0.04%). That leaves out 1 whose repeat hadn't ended.", "products_less_reactants": {"enthalpy_at_298_K_kJ_per_mol": {"ωB97M-V": 36.6, "PBE0-D3(BJ)": 29.0, "r²SCAN-D4": 32.6, "ωB97M(2)": 34.8, "CCSD(T)": 35.5}, "agreement": "The 5 values agree on its sign. They span 8 kJ/mol, or 21% of ωB97M-V's.", "its_parts_kJ_per_mol": {"ωB97M-V electronic energy": 28.2, "spin–orbit shift": 0.0, "PBE0-D3(BJ) zero-point energy": 10.7, "heating to 298 K": -2.3}, "PBE0-D3(BJ)_entropy_at_298_K_J_per_mol_K": 26, "ωB97M-V_Gibbs_energy_at_1_bar_kJ_per_mol": {"298 K": 29, "500 K": 22, "700 K": 14}, "D3(BJ)_dispersion's_part_of_PBE0's_value_kJ_per_mol": -1.3}, "barrier": {"path": "One step, in the reactant's spin, in which one molecule of the co-reactant binds to the centre, and passes a hydrogen to the leaving ligand's donor atom. No other mechanism was searched, and one may be faster. Any complex of the two reactants isn't calculated here. Where a Lewis acid meets a base such as NH3 or H2O, the barrier from their complex can be higher by 100 kJ/mol or more.", "search": "It's the lowest found in 40 tries with the learned potential OrbMol-v2, refined in PBE0-D3(BJ). Only the potential's own saddle, which lies close by, was followed downhill to both sides.", "check_against_measurements": "This kind of step is unchecked, as the check had no such case. A check on 9 measured activation energies (of β-hydride elimination from alkyls of B, Al and Ga, and of the decay of SiH4, Si2H6 and GeH4) missed its marks, as only 5 gave a saddle in PBE0. With ωB97M-V added for such saddles, 9 of the same cases give one, and ωB97M-V is off by a mean of 10 kJ/mol (6.3%), and most on Si2H6, whose saddle lies under its products. Its changes between like molecules are 83% off, and too few are clear for a verdict.", "notes": ["In enthalpy the saddle lies below the separate products, so parting those takes more than this barrier."], "from_the_separate_reactants_to_the_saddle_without_tunnelling": {"enthalpy_at_298_K_kJ_per_mol": {"ωB97M-V": 14.5, "PBE0-D3(BJ)": 2.0, "r²SCAN-D4": -2.5, "ωB97M(2)": 13.4, "CCSD(T)": 13.3}, "agreement": "The 5 values leave its sign open, as at least one is within 4 kJ/mol of zero. They span 17 kJ/mol, or 117% of ωB97M-V's.", "its_parts_kJ_per_mol": {"ωB97M-V electronic energy": 17.9, "spin–orbit shift": 0.0, "PBE0-D3(BJ) zero-point energy": 1.0, "heating to 298 K": -4.4}, "PBE0-D3(BJ)_entropy_at_298_K_J_per_mol_K": -142, "ωB97M-V_Gibbs_energy_at_1_bar_kJ_per_mol": {"298 K": 57, "500 K": 85, "700 K": 113}, "D3(BJ)_dispersion's_part_of_PBE0's_value_kJ_per_mol": -15.1}, "saddle_in_PBE0-D3(BJ)": {"imaginary_wavenumber_cm⁻¹": 779, "breaking": [{"bond": "S–H", "length_Å": 1.562, "order": 0.57}, {"bond": "Zr–O", "length_Å": 2.095, "order": 0.55}], "forming": [{"bond": "O–H", "length_Å": 1.287, "order": 0.33}, {"bond": "Zr–S", "length_Å": 2.913, "order": 0.29}], "moving_hydrogen's_intrinsic_charge_e": 0.24, "centre's_intrinsic_charge_e": 1.58, "atoms_Å": "Zr 0.000 0.000 0.000; C -1.773 0.449 2.746; O -1.032 0.349 1.581; H -2.707 -0.118 2.664; H -1.209 0.061 3.601; H -2.029 1.494 2.955; C -1.645 -1.944 -2.061; O -1.134 -1.096 -1.090; H -1.047 -1.890 -2.978; H -1.639 -2.982 -1.712; H -2.676 -1.672 -2.306; C 2.775 -1.582 0.666; O 1.576 -0.883 0.634; H 3.287 -1.517 -0.300; H 2.599 -2.639 0.892; H 3.436 -1.174 1.437; C -0.128 3.310 -0.062; O 0.196 2.021 -0.514; H 0.781 3.887 0.129; H -0.728 3.836 -0.809; H -0.702 3.246 0.865; S 1.546 0.565 -2.404; H 0.893 1.695 -1.545; H 0.498 0.478 -3.236"}}, "rates": {"method": "Transition-state theory for this one path, with no tunnelling or recrossing, for a free precursor molecule in 100 Pa of the co-reactant. It's capped where the step or its reverse would outrun the collisions of hard spheres 5 Å across. Where the two bind by over about 90 kJ/mol, most of the precursor can be held as their complex, and reacts more slowly than this. It's the forward rate alone, in the high-pressure limit, so a small molecule at a reactor's pressure can be far slower, and a surface far faster. The rates aren't checked against measurements, and an error of 10 kJ/mol changes one 8-fold at 300 °C. The methods share their entropies, whose error can be tenfold too, and isn't in the spread.", "200 °C": {"log10_of_the_rate_per_s": {"ωB97M-V": 1.0, "PBE0-D3(BJ)": 2.4, "r²SCAN-D4": 2.9, "ωB97M(2)": 1.1, "CCSD(T)": 1.1}, "spread_across_methods_in_powers_of_ten": 1.9, "in_ωB97M-V": {"set_by": "the saddle", "ΔH_kJ_per_mol": 15, "log10_of_the_prefactor_of_exp(−ΔH/RT)_per_s": 2.7}}, "300 °C": {"log10_of_the_rate_per_s": {"ωB97M-V": 1.4, "PBE0-D3(BJ)": 2.5, "r²SCAN-D4": 2.9, "ωB97M(2)": 1.5, "CCSD(T)": 1.5}, "spread_across_methods_in_powers_of_ten": 1.5, "in_ωB97M-V": {"set_by": "the saddle", "ΔH_kJ_per_mol": 16, "log10_of_the_prefactor_of_exp(−ΔH/RT)_per_s": 2.9}}, "400 °C": {"log10_of_the_rate_per_s": {"ωB97M-V": 1.7, "PBE0-D3(BJ)": 2.7, "r²SCAN-D4": 3.0, "ωB97M(2)": 1.8, "CCSD(T)": 1.8}, "spread_across_methods_in_powers_of_ten": 1.3, "in_ωB97M-V": {"set_by": "the saddle", "ΔH_kJ_per_mol": 17, "log10_of_the_prefactor_of_exp(−ΔH/RT)_per_s": 3.0}}}, "species": [{"species": "Zr(OMe)4", "name": "tetramethoxozirconium", "formula": "C4H12O4Zr", "spin": "singlet", "starts_relaxed": {"by the learned potential": 32, "by DFT, until clearly higher": 1}, "in_PBE0-D3(BJ)": {"bonds_to_the_centre": [{"ligand": "OMe", "count": 4, "distances_Å": {"Zr–O": 1.925}, "bond_order": 0.95, "relaxed_force_constant_N_per_m": 377, "ligand's_intrinsic_charge_e": -0.4}], "angles_degrees": {"O–Zr–O": [109, 110]}, "centre's_charge_e": {"intrinsic": 1.61, "Bader": 2.65}, "dipole_moment_D": 0.03, "highest_filled_level_eV": -7.53, "orbital_gap_eV": 7.26, "zero_point_energy_kJ_per_mol": 433.3, "entropy_at_298_K_J_per_mol_K": 524, "strongest_harmonic_infrared_bands_[cm⁻¹,km/mol]": [[217, 103], [521, 440], [1214, 2109], [3001, 506], [3067, 322]], "atoms_Å": "Zr 0.000 0.000 0.000; C -1.742 -0.353 2.793; O -1.010 -0.211 1.626; H -2.672 -0.900 2.606; H -1.169 -0.903 3.548; H -2.002 0.626 3.211; C -1.536 -1.560 -2.483; O -0.898 -0.911 -1.440; H -0.898 -2.345 -2.902; H -2.468 -2.024 -2.142; H -1.782 -0.857 -3.287; C 3.031 -1.268 0.408; O 1.761 -0.743 0.234; H 3.212 -2.089 -0.294; H 3.156 -1.656 1.424; H 3.796 -0.502 0.240; C 0.242 3.221 -0.722; O 0.145 1.873 -0.421; H 1.284 3.504 -0.905; H -0.339 3.462 -1.619; H -0.137 3.833 0.103"}}, {"species": "H2S", "name": "hydrogen sulfide", "formula": "H2S", "smiles": "S", "spin": "singlet"}, {"species": "Zr(OMe)3(SH)", "name": "trimethoxo(sulfanyl)zirconium", "formula": "C3H10O3SZr", "spin": "singlet", "starts_relaxed": {"by the learned potential": 32, "by DFT, until clearly higher": 1}, "in_PBE0-D3(BJ)": {"bonds_to_the_centre": [{"ligand": "OMe", "count": 3, "distances_Å": {"Zr–O": 1.91}, "bond_order": 1.0, "relaxed_force_constant_N_per_m": 395, "ligand's_intrinsic_charge_e": -0.36}, {"ligand": "SH", "count": 1, "distances_Å": {"Zr–S": 2.494}, "bond_order": 0.9, "relaxed_force_constant_N_per_m": 165, "ligand's_intrinsic_charge_e": -0.43}], "angles_degrees": {"O–Zr–O": [109, 112], "O–Zr–S": [105, 110]}, "centre's_charge_e": {"intrinsic": 1.5, "Bader": 2.54}, "dipole_moment_D": 3.48, "highest_filled_level_eV": -6.81, "orbital_gap_eV": 6.36, "zero_point_energy_kJ_per_mol": 348.7, "entropy_at_298_K_J_per_mol_K": 518, "strongest_harmonic_infrared_bands_[cm⁻¹,km/mol]": [[530, 113], [1208, 1348], [1252, 201], [3013, 326], [3083, 158]], "atoms_Å": "Zr 0.000 0.000 0.000; C 3.230 -0.616 0.248; O 1.870 -0.371 0.127; H 3.673 -0.796 -0.736; H 3.411 -1.496 0.874; H 3.738 0.240 0.702; C -0.602 3.119 0.858; O -0.386 1.823 0.405; H -1.264 3.119 1.728; H -1.066 3.719 0.070; H 0.344 3.592 1.139; C -1.637 -2.039 2.010; O -0.951 -1.201 1.142; H -2.227 -1.458 2.724; H -2.318 -2.690 1.452; H -0.940 -2.670 2.570; S -0.756 -0.312 -2.356; H -0.393 -1.607 -2.364"}}, {"species": "MeOH", "name": "methanol", "formula": "CH4O", "smiles": "CO", "spin": "singlet"}], "run_times": ["search over shapes, conformers and spins, with the learned potential OrbMol-v2, 4 runs (3 to 21 atoms): 13 to 163 s each on 4 vCPUs (AMD EPYC).", "PBE0-D3(BJ) relaxations and vibrations, in the DFT code, 2 runs (18 to 21 atoms): 211 to 233 s each on 8 vCPUs (AMD EPYC).", "single points in four functionals, with PBE0's charges and bond orders, in the DFT code, 2 runs (18 to 21 atoms): 149 to 159 s each on 8 vCPUs (AMD EPYC).", "PBE0-D3(BJ) relaxations and vibrations, in the DFT code, 2 runs (3 to 6 atoms): 8 to 16 s each on 4 vCPUs (AMD EPYC).", "single points in four functionals, with PBE0's charges and bond orders, in the DFT code, 2 runs (3 to 6 atoms): 10 to 20 s each on 4 vCPUs (AMD EPYC).", "PBE0 single points without and with spin–orbit coupling, in the DFT code, 3 runs (18 to 24 atoms): 18 to 27 s each on 8 vCPUs (AMD EPYC).", "CCSD(T) in a triple-zeta basis, and MP2 in a quadruple-zeta one, in the DFT code (21 atoms): 537 s on 32 vCPUs (AMD EPYC).", "PBE0 single points without and with spin–orbit coupling, in the DFT code, 2 runs (3 to 6 atoms): 3 to 7 s each on 4 vCPUs (AMD EPYC).", "CCSD(T) in a triple-zeta basis, and MP2 in a quadruple-zeta one, in the DFT code, 2 runs (3 to 6 atoms): 5 to 7 s each on 4 vCPUs (AMD EPYC).", "CCSD(T) in a triple-zeta basis, and MP2 in a quadruple-zeta one, in the DFT code (18 atoms): 454 s on 16 vCPUs (AMD EPYC).", "search for the saddle point, with the learned potential OrbMol-v2 (24 atoms): 754 s on 4 vCPUs (AMD EPYC).", "PBE0-D3(BJ) saddle search and vibrations, in the DFT code (24 atoms): 148 s on 16 vCPUs (AMD EPYC).", "single points in four functionals, with PBE0's charges and bond orders, in the DFT code (24 atoms): 133 s on 16 vCPUs (AMD EPYC).", "CCSD(T) in a triple-zeta basis, and MP2 in a quadruple-zeta one, in the DFT code (24 atoms): 33 s on one H200."]}